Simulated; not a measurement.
{"formula": "MgZnInCl5", "space_group": "C2/c", "property": "point defect", "of": {"defect": "Mg vacancy"}, "method": {"name": "r²SCAN+rVV10 supercell at one k-point, searched from several starting structures in PBEsol, corrected for its size, and set against HSE06's band edges", "program": "VASP 6.6.1, with our DFT code for the band edges and the permittivity, and pydefect 0.10.1 for the correction"}, "notes": ["Charges from +2 to −2 were calculated, in a supercell of 48 atoms whose images lie 10.2 Å apart. There, at one mean-value k-point, away from Γ, VASP relaxed 31 defect structures with PBEsol, and then, with r²SCAN+rVV10, the best at each charge that the defect held. A relaxation stops, often at its first step in the second functional, once it is predicted to gain under 4 meV more in the first or 8 meV in the second, and that gain is counted. One that runs out of steps may have up to 50 meV left. The size correction (after Kumagai and Oba) uses a static permittivity of 11.7 to 14.8 by axis.", "Each charge's spin was chosen at a k-point that splits degenerate levels, and in PBEsol unless another came close there, so a higher one may be the true one.", "The remaining notes are on the crystal's structure and ground state.", "The gap of a halide in r²SCAN+rVV10 is typically 25 to 35% too narrow, by our tests."], "caution": "Some of these results are doubtful; see the notes after them.", "values": {"stable_charges": null, "transition_levels": null, "formation_energy_with_fermi_level_at_valence_band_top_eV": null, "formation_energy_with_fermi_level_in_mid_gap_eV": null}, "structure": {"cell": {"a": 8.522, "b": 11.301, "c": 9.041, "beta": 111.91}, "sites": [["Mg", "4a", 0, 0, 0], ["Zn", "4e", 0, 0.3151, 0.25], ["In", "4e", 0, 0.6594, 0.25], ["Cl", "4e", 0, 0.9272, 0.25], ["Cl", "8f", 0.1143, 0.2024, 0.1082], ["Cl", "8f", 0.1951, 0.4249, 0.4431]], "relaxed_in": "r²SCAN+rVV10", "starting_structure": "a calculated one from the Alexandria database"}, "ground_state": {"method": "r²SCAN+rVV10", "program": "our DFT code", "energy_above_hull_meV_per_atom": 24, "magnetic_order": "none"}, "notes_on_the_results": {"notes": ["The band edges are HSE06's, by our DFT code, 4.3 eV apart. Aligned by the mean electrostatic potential, HSE06's valence-band top lies 0.34 eV below r²SCAN+rVV10's, and its conduction-band bottom 0.29 eV above r²SCAN+rVV10's, whose gap is 3.63 eV with the supercell's settings. Unless it is said below, a deep level stays put while those edges move, so its depth changes by that edge's shift.", "The defect's levels aren't settled, since at a charge of +2, +1, 0 and −2 the whole cell rearranged. Started from the same rearrangement, the perfect supercell gains nothing that matters in PBEsol, so the rearrangement is the defect's own, and reaches too far for this cell.", "The study goes on without counting those runs of the defect, so none of the numbers below is settled. That leaves no calculated state at a charge of +2, +1 and −2, though one there may be stable. It may lie far lower, so any formation energy below may be far too high, and any charge beyond those that were calculated is a guess. As the Fermi level rises through the gap, the defect's charge goes from 0 to −1. (0/−1) lies 0.83 eV above the valence-band top and 3.43 eV below the conduction-band bottom.", "At a charge of −1, with one unpaired electron and 49% of the atoms' spin on two In, its 6 nearest Cl (at first 2.41 to 2.60 Å away) move by up to 0.3 Å outwards and 0.1 Å inwards. At a charge of 0, with two unpaired electrons and 54% of the atoms' spin on two In, its 6 nearest Cl (at first 2.41 to 2.60 Å away) move about 0.2 Å outwards.", "Formation energy, not settled: 0.98 eV with the Fermi level in mid-gap (2.28 eV at the valence-band top and −1.15 eV at the conduction-band bottom), under the conditions of growth that favour the defect most, with a chemical potential, counted from the element at 0 K, of −2.73 eV for Mg, in equilibrium with solid MgInCl₃ (structure by analogy), solid In₇Cl₉ from the Materials Project and solid MgCl₂ from the Materials Project. Under the conditions that favour it least, it costs 0.11 eV more. Where the energy is below zero, the defect would form until it had moved the Fermi level. These energies put the crystal 24 meV per atom above its competing phases of other formulas, which is within the functional's error, so it is taken as level with them, which narrows the chemical potentials' range or fixes them.", "At a charge of 0 the defect can capture an electron from the conduction-band bottom, which frees 3.43 eV. Its luminescence isn't settled, since its levels aren't, so these numbers are only for information. The atoms then move, by 7.2 amu^½ Å in mass-weighted distance, and give 0.81 eV to phonons, so the emission peaks at 2.61 eV. Of that relaxation, 0.37 eV is the correction for the cell's size, mostly for the ions' polarisation beyond it. The motion and its forces are only those within the cell. By the forces that set off that motion, the phonons' mean energy is 24 meV, and so the Huang–Rhys factor is 34. That makes the band 0.33 eV wide at half its height in the cold, and 0.50 eV at 300 K. The two states' parabolas cross 2.1 eV up, which is the classical barrier to capture without light. Any error in HSE06's gap passes into these energies.", "At a charge of +2, +1 and 0 at least one starting structure didn't settle, or rearranged the whole cell, and is left out. At a charge of 0 or above, the vacancy's holes can bond the anions around it in many ways. So further starting structures brought those anions together, or moved one towards the empty site. The most promising new structures, if any, were also relaxed in r²SCAN+rVV10, and count where it finds them clearly lower. A still lower one isn't ruled out.", "These further numbers aren't settled. States at a charge of +2, +1, 0 and −2 aren't counted, since the whole cell rearranged. If they are counted, then by r²SCAN+rVV10's own states, at +2, +1, 0, −1 and −2, (+2/0) lies 0.86 eV above the valence-band top, (0/−2) lies 1.15 eV above the valence-band top and the uncounted state at a charge of +1 misses being stable by 0.27 eV. The formation energy in mid-gap is then −0.18 eV, under the conditions of growth that favour the defect most."], "on_the_method": {"known_error": "This sort of defect wasn't checked systematically, but donors' levels deeper than 0.1 eV were 0.4 eV from measured ones on average, and anion vacancies' 0.6 eV; formation energies were 0.5 eV off for Schottky and Frenkel pairs, nearly all in halides, and a like calculation of neutral oxygen vacancies was 0.8 eV off."}}, "run_times": {"this_property": ["Our DFT code, r²SCAN single point (16 atoms, 24 k-points): 6 s on 4 vCPUs (AMD EPYC).", "Our DFT code, r²SCAN single point (16 atoms, 96 k-points): 4 s on 16 vCPUs (AMD EPYC).", "Our DFT code, r²SCAN single point with band energies, 3 runs (16 atoms, 24 k-points): from 4 s to 20 s (both of those: bands at 30 k-points) on 16 vCPUs, summing to 35 s.", "Our DFT code, r²SCAN single point with band energies (16 atoms, 48 k-points, bands at 4 k-points): 12 s on 4 vCPUs (AMD EPYC).", "Our DFT code, HSE06 single point with band energies (16 atoms, 18 k-points, bands at 2 k-points): 68 s on 16 vCPUs (Intel Xeon).", "Our DFT code, r²SCAN DFPT Γ-point phonons, permittivity and Born charges with their ground state (16 atoms, 24 k-points, further k-points of its own for the field's response): 21 s on 16 vCPUs (AMD EPYC).", "pydefect, finite-size charge corrections, 25 runs: 2 to 3 s each on 4 vCPUs, summing to 56 s.", "Its runs, timed or not, include those on the perfect crystal, and any on an element, but not those behind its hull of competing phases."]}}